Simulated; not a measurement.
{"series": "Fe adatoms on faces of Nb", "what_changes": "the face", "about": "These values are gathered from the members' own records, and the series may have further members that aren't given here. A pair of members is compared in the methods that have both. The methods disagree on it if two put it in opposite orders, each by more than any stated margin, and it's otherwise too close to tell if one is within that margin. Signs are counted likewise. A percentage is null where the mean size is within the margin. Agreement between methods doesn't show that they're right.", "quantities": [{"quantity": "barrier for hopping, in the easiest direction, in eV", "methods_and_checks": ["Plane-wave PAW in the DFT code. Sites and paths were searched on a learned potential that was corrected to each member's first method, and were converged in every semilocal one, while any hybrid's values are single points. A barrier for hopping is the highest saddle on the lowest route that was found from the adatom's lowest site to a copy of it, less that site's energy. On flat faces, mostly of metals, r²SCAN+rVV10's barriers have a median error of 26% against 87 measurements, which misses our mark of 20%."], "members": [{"member": "Nb(100)", "note": "Its own record lists a doubt.", "r²SCAN+rVV10": 1.092, "PBEsol": 1.056, "RPBE": 1.061}, {"member": "Nb(110)", "note": "Its own record lists a doubt.", "r²SCAN+rVV10": 0.286, "PBEsol": 0.379, "RPBE": 0.309}], "agreement": {"margin": 0.02, "all methods": {"on_each_member's_sign": {"agree": 2, "disagree": 0}, "on_each_pair's_order": {"agree": 1, "disagree": 0}}, "PBEsol against r²SCAN+rVV10": {"on_each_member's_sign": {"agree": 2, "disagree": 0}, "on_each_pair's_order": {"agree": 1, "disagree": 0}, "mean_difference": 0.0285, "mean_absolute_difference_as_percent_of_the_mean_size": 9.4, "mean_absolute_difference_in_changes_between_members_as_percent_of_their_mean_size": 16.0}, "RPBE against r²SCAN+rVV10": {"on_each_member's_sign": {"agree": 2, "disagree": 0}, "on_each_pair's_order": {"agree": 1, "disagree": 0}, "mean_difference": -0.004, "mean_absolute_difference_as_percent_of_the_mean_size": 3.9, "mean_absolute_difference_in_changes_between_members_as_percent_of_their_mean_size": 6.7}}}, {"quantity": "adsorption energy, in eV", "methods_and_checks": ["Plane-wave PAW in the DFT code. Sites and paths were searched on a learned potential that was corrected to each member's first method, and were converged in every semilocal one, while any hybrid's values are single points. An adsorption energy is from the clean slab and the free atom, and is negative where the atom binds. Against 26 measured adsorption energies of metal atoms, nearly all on metals, r²SCAN+rVV10's median error is 26% (0.53 eV; always guessing the measured median gives 15%), and it binds too strongly in 21. That misses our mark of 10%."], "members": [{"member": "Nb(100)", "note": "Its own record lists a doubt.", "r²SCAN+rVV10": -4.672, "PBEsol": -5.755, "RPBE": -4.392}, {"member": "Nb(110)", "note": "Its own record lists a doubt.", "r²SCAN+rVV10": -3.863, "PBEsol": -4.589, "RPBE": -3.506}], "agreement": {"margin": 0.02, "all methods": {"on_each_member's_sign": {"agree": 2, "disagree": 0}, "on_each_pair's_order": {"agree": 1, "disagree": 0}}, "PBEsol against r²SCAN+rVV10": {"on_each_member's_sign": {"agree": 2, "disagree": 0}, "on_each_pair's_order": {"agree": 1, "disagree": 0}, "mean_difference": -0.905, "mean_absolute_difference_as_percent_of_the_mean_size": 21.2, "mean_absolute_difference_in_changes_between_members_as_percent_of_their_mean_size": 44.1}, "RPBE against r²SCAN+rVV10": {"on_each_member's_sign": {"agree": 2, "disagree": 0}, "on_each_pair's_order": {"agree": 1, "disagree": 0}, "mean_difference": 0.318, "mean_absolute_difference_as_percent_of_the_mean_size": 7.5, "mean_absolute_difference_in_changes_between_members_as_percent_of_their_mean_size": 9.5}}}]}